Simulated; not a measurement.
{"formula": "BaRuSnP", "space_group": "P4/nmm", "property": "optical response and colour of a metal", "method": {"name": "r²SCAN+rVV10", "program": "dft", "known_error": "In our tests on 21 metals, its reflectance near 633 nm missed the measured one by 4 percentage points in the median, but by 19 to 28 in copper, TiN and AuAl₂, and in an earlier test by 38 in VN."}, "notes": ["The spectrum is that of independent particles, without local fields or spin–orbit coupling. The free electrons' damping isn't calculated, but taken as 0.1 eV. The transitions between bands are smeared by 0.1 eV, and their lifetimes, which would smooth peaks and dips, are left out.", "A reflectance is a flat surface's at normal incidence, and the colour is that of its mirror reflection in daylight. They and ε are means over polarisations. The film is free-standing and has that mean ε, and the sunlight is AM1.5G. The sphere is far smaller than the wavelength, and a value for a range is a mean over photon energy.", "The lowest plasmon is taken as the first energy at which ε₁ rises through zero with an ε₂ under 2, or under 5 if that zero is sharp. The strongest peak of energy loss can lie far higher. Over 8 eV ε₁ often grazes zero, so the plasmon can be many eV wide, and another zero could have counted. Its energy hasn't been tested against measurement."], "values": {"unscreened_plasma_energy_of_free_electrons_eV": 5.08, "least_unscreened_plasma_energy_over_polarisations_eV": 1.37, "polarisation_of_plasmon_and_onset": "across c", "lowest_plasmon_eV": 11.12, "interband_onset_eV": null, "reflectance_percent": {"450 nm": 42, "550 nm": 45, "633 nm": 53, "650 nm": 54}, "permittivity_at_633_nm": {"ε1": -3.8, "ε2": 12}, "interband_ε2": {"0.5 eV": 8.7, "0.75 eV": 13, "1 eV": 13, "1.25 eV": 17, "1.5 eV": 18, "2 eV": 11, "3 eV": 8.0, "5 eV": 7.1}, "plasmonic_quality_−ε1/ε2_at_633_nm": 0.31, "colour_CIELAB": {"L*": 73, "a*": 3, "b*": 4, "C*": 6}, "sunlight_absorbed_by_an_opaque_piece_percent": 47, "daylight_through_a_10_nm_film_percent": 39, "width_of_hyperbolic_range_eV": 0.28, "absorption_of_a_small_sphere_in_water_um2_per_um3": {"400 to 700 nm": 21, "700 to 1350 nm": 6.8}, "mean_interband_ε2_from_800_to_2500_nm": 14}, "structure": {"origin_choice": 2, "cell": {"a": 4.109, "c": 11.922}, "sites": [["Ba", "2c", 0.25, 0.25, 0.2384], ["Ru", "2a", 0.75, 0.25, 0], ["Sn", "2b", 0.75, 0.25, 0.5], ["P", "2c", 0.25, 0.25, 0.9063]], "relaxed_in": "r²SCAN+rVV10", "starting_structure": "a calculated one from the Alexandria database"}, "ground_state": {"method": "r²SCAN+rVV10", "program": "dft", "energy_above_hull_meV_per_atom": 112, "magnetic_order": "none"}, "notes_on_the_results": {"notes": ["The free electrons' plasma energy is 5.08 eV (6.2 across c and 1.4 along c). The plasmon is given for light polarised across c, where the crystal conducts best. That polarisation's ε₁ first rises through zero at 4.37 eV, but with an ε₂ of 5.0 that is too damped to count as a plasmon. With such a loss a zero counts only if its width is under a fifth of its energy, and this one's width is 0.91 eV. The lowest zero that is sharp, or has little loss, is the plasmon at 11.12 eV.", "Up to 8 eV, the mean ε₂ of the transitions between bands has local peaks of 18 at 1.4 eV and 7.2 at 5.0 eV. For light polarised across c, the ε₂ of the transitions between bands is already over 1 at 0.3 eV, the lowest energy that is looked at, so no onset is given. A clear window, in which it stays under 1 just above the plasmon, is looked for only where the plasmon lies under 5 eV.", "At 633 nm, by axis, ε is −6.4 + 13i across c and 1.3 + 11i along c. Depending on the polarisation, it reflects 59% across c and 41% along c, a contrast of 17 points by the unrounded values.", "Between 0.5 and 5 eV, a small sphere of it in water absorbs with its most prominent peak at 4.28 eV, where its cross-section for each volume is 54 μm² per μm³ and ε is −0.88 + 5.2i for the polarisation that absorbs most. The sphere's plasmon needs ε₁ near −3.5 and a small ε₂.", "From 0.45 eV to 0.73 eV the crystal is hyperbolic: ε₁ is negative for one polarisation and positive for another, and in both larger in size than ε₂. The loss matters least at 0.52 eV, where ε is −114 + 34i across c and 16 + 12i along c. Its lower end is set by the positive ε₁, and just beyond it ε is 12 + 12i along c. Its upper end is set by the positive ε₁, and just beyond it ε is 15 + 16i along c."]}, "run_times": {"this_property": ["r²SCAN+rVV10 single point with independent-particle optics (8 atoms, 288 k-points, 124 bands, k·p interpolation between the k-points): 2.0 min on 4 vCPUs (Intel Xeon)."]}}